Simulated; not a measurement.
{"property": "binding of a point defect to a dislocation", "host": "SiC", "host_structure": "4H", "dislocation": "Frank partial of vacancy type", "burgers_vector": "1/4[0001], 2.52 Å long", "line": "⟨11-20⟩", "fault_plane": "(0001)", "core": "Si core", "form": "a bonding that a classical potential proposed, split or spread over 6 Å", "defect": "W in place of Si", "series": ["Substitutes for Si, and its vacancy, at the Frank partial of vacancy type (Si core) in 4H-SiC, by defect", "W in place of Si at the dislocations of 4H-SiC, by dislocation"], "definition": "The defect's energy in the perfect crystal less that at its best place found at the core, each over the same cell without it, so that a positive value means attraction. The defect is defined by the atoms added and removed, and may take any shape. The main value has the Fermi level at the middle of each method's own gap, and on each side the charge that HSE06 makes stable there, among those found. The cores' own bands keep their filling.", "cell": "A periodic cell of 720 atoms, 12.3 Å long along the line, has two straight dislocations of opposite sign, joined by a ribbon of Frank stacking fault. Each lies 16 Å from the nearest other, and the cell was strained to cancel its mean stress, except along the line. The two cores are chemically unlike. One dislocation takes the defect.", "method": "Plane-wave PAW DFT in our DFT code, at 0 K, with no vibrations or spin–orbit coupling. Every run has a cutoff of 330 eV (the middle of its fade, and below the program's default for many elements) and Gaussian smearing of 0.01 eV. r²SCAN relaxed the structures, at its own lattice. The values in HSE06 and a dielectric-dependent r²SCAN hybrid (15.1% exact exchange, which is 1/ε∞ in r²SCAN) are single points on those. Each supercell's energy follows our DFT code's search for lower electronic states, magnetic ones included. The reference is a perfect supercell of 768 atoms with the same length along the line. Forces are under 0.02 eV/Å, at the k-point (¼, ¼, ¼). Charged cells have Kumagai and Oba's correction, with r²SCAN's static permittivity (a mean of 10.0), and the two cells are aligned by the potential at the atoms farthest from the cores. A charge counts only where our own test finds its carriers bound to the defect, and not spread through the cell or along a core. A carrier that only a hybrid's own relaxation would trap is missed.", "search": "At the core the learned potential PET-MAD made 58 relaxations, from unlike sites and from random leaps. At each charge of the main search another learned potential relaxed 38 starts. DFT relaxed 20 structures: the lowest of those and some sites picked for their strain or bonding, and at other charges its own lowest. The perfect crystal was searched likewise, with 12 in DFT.", "known_errors": "This kind of calculation missed its small check against measurements. In Si, r²SCAN binds neutral O 44% and neutral B 90% more strongly than measured, and neutral Au 53% more weakly, though measurements average over sites. A weaker check of sites, mostly against images of nitride alloys, passed with 9 of 10: in eight cases in GaN, AlN and diamond (four from one experiment) r²SCAN puts the solute on the observed side of the core, as its size alone would, and in GaN it picks the dislocation that gathers more Al, but not the one that gathers more Mg. Binding energies in other hosts, and the charge levels, are unchecked. In 15 repeats, a cell with 1.8 times the atoms changed r²SCAN's binding by 0.025 eV (3%) on average, and by up to 0.08 eV (20%) for a charged dopant in GaAs. In 5, a longer line changed it by 0.016 eV (1%) on average. In 29 random cases, two searches from different seeds, one twice as wide and neither with exchanges of atoms, gave main values within 0.05 eV in 25. For a vacancy and an interstitial in SiC they differed by 0.6 and 0.7 eV (19 and 66%). In 6 cases the energy at some charge differed by over 0.1 eV, so the other charges and the levels are less sure. On 67 bindings in 14 semiconductors, r²SCAN in VASP differed by 0.024 eV (2%) on average, and at most by 0.18 eV (43%), for Cu in InP. That leaves out five in which VASP ended in another spin state, and those in which it gave no value. In 58 tests of r²SCAN, PBEsol and RPBE on small cells, these settings gave forces within 0.5% of those at 600 eV with the default cores.", "charge": {"at_the_core": 0, "in_the_perfect_crystal": 1}, "binding_energy_eV": {"r²SCAN": 1.91, "HSE06": 1.7, "dielectric-dependent r²SCAN hybrid": 1.74}, "agreement": "All find attraction. They span 0.21 eV, or 12% of their mean size.", "by_charge": {"+2": {"r²SCAN at the core": "3 C at 1.94–2.00 Å, 0.0 μB", "r²SCAN in the perfect crystal": "4 C at 1.96 Å, 0.0 μB", "binding_eV": {"r²SCAN": 1.27, "HSE06": 1.25}}, "+1": {"r²SCAN at the core": "4 C at 2.02–2.08 Å, 1.0 μB", "r²SCAN in the perfect crystal": "4 C at 1.98–2.01 Å, 1.0 μB", "binding_eV": {"r²SCAN": 1.54, "HSE06": 1.49}}, "0": {"r²SCAN at the core": "3 C at 1.92–2.05 Å, 0.0 μB", "r²SCAN in the perfect crystal": "4 C at 2.03–2.07 Å, 2.0 μB", "binding_eV": {"r²SCAN": 1.94, "HSE06": 1.82}}, "−1": {"r²SCAN at the core": "3 C at 1.86–2.10 Å, 1.0 μB", "r²SCAN in the perfect crystal": "4 C at 2.04–2.09 Å, 3.0 μB, and metastable, as freeing carriers to a band gains 0.13 eV"}, "−2": {"r²SCAN at the core": "3 C at 2.02–2.06 Å, 2.0 μB, but not stable while the clean core is neutral, so the core itself may hold these carriers", "r²SCAN in the perfect crystal": "4 C at 2.05–2.26 Å, 0.0 μB, and metastable, as freeing carriers to a band gains 0.77 eV"}, "−3": {"r²SCAN at the core": "leaves electrons in a band", "r²SCAN in the perfect crystal": "not calculated"}}, "charge_levels": {"about": "Transitions between the charges that count, in eV above the perfect crystal's valence edge, so with no shallow, hydrogen-like ones. HSE06 has only the charges that r²SCAN makes stable in or near its gap, at the core or in the crystal. The core's are given only within the window in which the clean core stays neutral, as judged by the clean array's bands and by opening a bond to trap two carriers.", "r²SCAN": {"crystal's_gap": 2.61, "in_the_perfect_crystal": {"+2/+1": 0.77, "+1/0": 1.34}, "window": [0.57, 1.74], "at_the_core": {"+1/0": 0.94, "0/−1": 1.62}, "binding_eV_with_the_Fermi_level_at_the_window's_ends": [1.34, 2.06]}, "HSE06": {"crystal's_gap": 3.14, "in_the_perfect_crystal": {"+2/+1": 1.03, "+1/0": 1.69, "0/−1": 3.13}, "window": [0.59, 2.27], "at_the_core": {"+2/+1": 0.78, "+1/0": 1.37, "0/−1": 2.03}, "binding_eV_with_the_Fermi_level_at_the_window's_ends": [1.25, 2.06]}}, "by_place": {"about": "r²SCAN's binding at each unlike place that it relaxed, with the charge 0 there and in the perfect crystal. It leaves out 2 where the defect didn't hold that charge or the other dislocation changed, which may be lower. The crystal has hexagonal and cubic sites, and the reference is the lower, so a place of the other sort includes their difference.", "columns": ["x from the core's middle (Å)", "y", "the clean site's volume (% over the crystal's)", "nearest atoms", "binding (eV)"], "rows": [[-1.3, -0.4, 12.9, "3 C at 1.92–2.05 Å, with 0 μB, for 2 in the crystal", 1.94], [-0.8, 1.4, 11.2, "3 C at 2.00–2.03 Å", 1.58], [2.8, -1.9, 13.1, "4 C at 2.05–2.14 Å", 1.27], [-1.4, 1.2, 11.2, "5 C + 2 Si at 2.03–2.52 Å, with 0 μB, for 2 in the crystal", 1.14], [0.4, -2.8, 15.4, "3 C at 1.92–2.10 Å, with 0 μB, for 2 in the crystal", 0.32], [-8.5, -8.1, 0.4, "4 C at 2.02–2.03 Å", -0.08, "between the dislocations"]]}, "structures_in_r²SCAN": {"about": "Of the main states. Atoms are given in Å from the guest, with z along the line, and at the core y normal to (0001). The crystal's nearest neighbours are 1.89 Å apart. A Löwdin charge depends on its basis, and suits only a comparison of the two places.", "clean_core": {"period_ang": 3.08, "in_6.16_ang_of_line": {"rings_of_3_4_5_or_7_atoms": {"5": 6, "7": 10}, "atoms_without_their_four_usual_neighbours": {"Si bonded to 3 C and 1 Si": 8}}, "shortest_and_longest_bonds_ang": {"Si–C": [1.82, 2.07], "Si–Si": [2.26, 2.51]}, "least_and_greatest_bond_angle_deg": [85, 136]}, "at_the_core": {"ang_from_the_core's_middle": 1.3, "side": "the extra half-plane's (compressed)", "clean_site's_Voronoi_volume_percent_over_the_crystal's": 12.9, "clean_site's_neighbours": {"C": 3, "Si": 1}, "electron's_potential_energy_at_the_clean_site_over_the_far_atoms'_eV": 0.31, "nearest_atoms": "3 C at 1.92–2.05 Å", "ang_off_its_site": 0.44, "host_atoms_that_moved_over_0.3_bonds": 0, "Lowdin_charge_e": 0.85, "moment_added_to_the_cell_muB": 0.0, "atoms": ["W 0.00 0.00 0.00", "C 1.53 1.15 -0.11", "C -0.94 -0.73 1.65", "C -0.94 -0.70 -1.69", "Si 0.62 1.94 1.43", "Si 1.43 -2.13 -0.04", "Si 0.35 1.95 -1.80", "Si -1.87 2.16 0.09", "Si 0.21 -0.39 3.09", "C -0.19 -3.13 -0.02", "Si -2.73 -0.19 -1.53", "Si -2.72 -0.19 1.62", "Si -1.05 -2.60 1.53", "Si -1.04 -2.58 -1.57", "Si 0.19 -0.38 -3.17"]}, "in_the_perfect_crystal": {"nearest_atoms": "4 C at 1.98–2.01 Å", "ang_off_its_site": 0.08, "host_atoms_that_moved_over_0.3_bonds": 0, "Lowdin_charge_e": 1.18, "moment_added_to_the_cell_muB": 1.0, "guest's_Hirshfeld_moment_muB": 0.67, "charge_correction_eV": 0.09, "atoms": ["W 0.00 0.00 0.00", "C 0.98 -0.57 1.63", "C -1.90 -0.58 -0.04", "C 0.94 -0.61 -1.65", "C 0.00 2.01 0.01", "C 0.00 -3.04 -0.02", "Si 0.91 -2.48 1.55", "Si -1.81 -2.48 -0.02", "Si 0.92 -2.49 -1.59", "Si 0.00 0.09 3.11", "Si -2.70 0.08 1.55", "Si 2.71 0.08 -1.57", "Si 0.00 0.08 -3.14", "Si 2.74 0.09 1.54", "Si -2.72 0.09 -1.60", "Si -0.90 2.60 -1.57", "Si 1.81 2.61 -0.01", "Si -0.90 2.62 1.56"]}}, "run_times": ["r²SCAN relaxation of the host alone in the dipole's cell, with a search for lower electronic states, in our DFT code (720 atoms): 504 s on 16 vCPUs (AMD EPYC).", "a search of a defect's sites and shapes, with the learned potential PET-MAD, 2 runs (720 to 768 atoms): 251 to 358 s each on 16 vCPUs (AMD EPYC).", "r²SCAN relaxation of the defect in the dipole's cell, with a search for lower electronic states, in our DFT code, 20 runs (720 atoms): 43 to 200 s each on one H100.", "relaxations with a learned potential, and not DFT, 11 runs (720 to 768 atoms): 5 to 14 s each on one shared H100.", "r²SCAN relaxation of the host after the guest has left, in the dipole's cell, with a search for lower electronic states, in our DFT code (720 atoms): 28 s on one H100.", "HSE06 single point of the defect in the dipole's cell, with a search for lower electronic states, in our DFT code, 5 runs (720 atoms): 69 to 94 s each on one H100.", "HSE06 single point of the host alone in the dipole's cell, with a search for lower electronic states, in our DFT code (720 atoms): 39 s on one H200.", "r²SCAN relaxation of carriers that the clean core traps, in the dipole's cell, with a search for lower electronic states, in our DFT code, 2 runs (720 atoms): 547 to 781 s each on 16 vCPUs (AMD EPYC).", "HSE06 single point of carriers that the clean core traps, in the dipole's cell, with a search for lower electronic states, in our DFT code (720 atoms): 39 s on one H200.", "dielectric-dependent r²SCAN hybrid single point of the defect in the dipole's cell, with a search for lower electronic states, in our DFT code (720 atoms): 119 s on one H100.", "dielectric-dependent r²SCAN hybrid single point of the host alone in the dipole's cell, with a search for lower electronic states, in our DFT code (720 atoms): 57 s on one H200.", "r²SCAN relaxation of the host alone in the perfect supercell, with a search for lower electronic states, in our DFT code (768 atoms): 617 s on 16 vCPUs (AMD EPYC).", "r²SCAN relaxation of the defect in the perfect supercell, with a search for lower electronic states, in our DFT code, 12 runs (768 atoms): 32 to 141 s each on one H100.", "HSE06 single point of the defect in the perfect supercell, with a search for lower electronic states, in our DFT code, 4 runs (768 atoms): 53 to 187 s each on one H100.", "HSE06 single point of the host alone in the perfect supercell, with a search for lower electronic states, in our DFT code (768 atoms): 44 s on one H200.", "dielectric-dependent r²SCAN hybrid single point of the defect in the perfect supercell, with a search for lower electronic states, in our DFT code (768 atoms): 195 s on one H100.", "dielectric-dependent r²SCAN hybrid single point of the host alone in the perfect supercell, with a search for lower electronic states, in our DFT code (768 atoms): 69 s on one H200."]}